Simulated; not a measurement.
{"formula": "Sr5In2Al3Sn", "space_group": "P-6m2", "property": "relaxed structure and formation energy", "method": {"name": "r²SCAN", "program": "dft", "known_error": "On alloys and other crystals with few anions or none in our tests, it missed measured formation enthalpies by 0.05 eV per atom and volumes by 1.5% on average. Its competing phases and elements may have used any of our builds. Put on one zero, their energies agreed within 0.13 meV per atom in nine of ten, but about one magnetic run in fifty ended in another state."}, "notes": ["A learned potential took the relaxation's first steps, and DFT finished it. No distortion of lower symmetry was looked for, except any that an order of spins or orbitals brings, so the crystal may be unstable against one.", "The values with spin–orbit coupling rest on a further run, with no atom moved. All the others leave it out.", "The hull is built from a list of measured and predicted phases of these elements, in the same method. Most of those were relaxed by a learned potential and then loosely by DFT, which in a few left the potential's cell as it was.", "The states at the Fermi level are averaged over about 0.1 eV.", "A label such as Sr1 counts that element's sites, in the structure's order.", "Our list of phases has no other structure of this formula, so none was compared.", "r²SCAN puts grey tin, the reference for Sn, about 0.1 eV per atom too far below white tin, the metal (against the real difference in Mehl et al., arXiv:2010.07168). So a metal's formation energy can be about 0.1 eV too high for each Sn atom, as our fit to measured intermetallics also finds, with a wide scatter. That changes its energy above the hull only where elemental Sn is a competing phase."], "values": {"formation_energy_eV_per_atom": -0.498, "energy_above_hull_meV_per_atom": 17, "cohesive_energy_eV_per_atom": 3.03, "band_gap_eV": 0.0, "states_at_fermi_level_per_eV_per_atom": 0.39, "unenhanced_sommerfeld_coefficient_mJ_per_K2_per_mol_of_atoms": 0.91, "density_g_per_cm3": 4.36, "volume_Å3_per_atom": 30.06, "magnetic_order": "none", "formation_energy_with_spin_orbit_eV_per_atom": -0.501, "band_gap_with_spin_orbit_eV": 0.0, "states_at_fermi_level_with_spin_orbit_per_eV_per_atom": 0.39, "dimensions_of_bonding": 3, "is_polar": false, "nearest_neighbours_Å": {"Al–Al": 2.76, "In–Al": 2.84, "Sr–In": 3.33, "Sr–Sn": 3.39}, "neighbours": {"Sr1": "2 In at 3.33 Å, 3 Sn at 3.39 Å and 6 Sr at 3.99 Å", "Sr2": "3 In at 3.41 Å, 6 Al at 3.50 Å, 1 Sn at 3.63 Å and 4 Sr (3 at 3.72 and 1 at 3.80 Å)", "Sr3": "3 In at 3.61 Å, 7 Sr (3 at 3.72, 3 at 3.99 and 1 at 4.21 Å), 3 Al at 3.78 Å and 3 Sn at 3.99 Å", "In": "3 Al at 2.84 Å and 7 Sr (1 at 3.33, 3 at 3.41 and 3 at 3.61 Å)", "Al": "4 Al (2 at 2.76 and 2 at 3.11 Å), 2 In at 2.84 Å and 6 Sr (4 at 3.50 and 2 at 3.78 Å) [icosahedron]", "Sn": "11 Sr (3 at 3.39, 2 at 3.63 and 6 at 3.99 Å)"}, "lowest_mixture_of_other_formulas": [{"formula": "SrAl2", "space_group": "Imma", "share_of_atoms": 0.409, "formation_energy_eV_per_atom": -0.3, "structure_is_from": "the Materials Project"}, {"formula": "Sr2Sn", "space_group": "Pnma", "share_of_atoms": 0.273, "formation_energy_eV_per_atom": -0.753, "structure_is_from": "the Materials Project"}, {"formula": "SrIn", "space_group": "Fdd2", "share_of_atoms": 0.182, "formation_energy_eV_per_atom": -0.564, "structure_is_from": "the Materials Project"}, {"formula": "SrIn2", "space_group": "P6_3/mmc", "share_of_atoms": 0.136, "formation_energy_eV_per_atom": -0.621, "structure_is_from": "the Materials Project"}], "energy_above_that_mixture_meV_per_atom": 17}, "structure": {"cell": {"a": 5.875, "c": 11.062}, "sites": [["Sr", "1a", 0, 0, 0], ["Sr", "2h", "1/3", "2/3", 0.3284], ["Sr", "2i", "2/3", "1/3", 0.1902], ["In", "2g", 0, 0, 0.3013], ["Al", "3k", 0.8234, 0.1766, 0.5], ["Sn", "1c", "1/3", "2/3", 0]], "relaxed_in": "r²SCAN", "before_relaxation": {"source": "a calculated one, made by putting other elements into a structure from the Materials Project or the Crystallography Open Database and relaxing it with the learned potential PET-OMat", "space_group": "P-6m2", "cell": {"a": 5.979, "c": 10.954}, "sites": [["Sr", "1a", 0, 0, 0], ["Sr", "2h", "1/3", "2/3", 0.3312], ["Sr", "2i", "2/3", "1/3", 0.1973], ["In", "2g", 0, 0, 0.3039], ["Al", "3k", 0.8207, 0.1793, 0.5], ["Sn", "1c", "1/3", "2/3", 0]]}}, "notes_on_the_results": {"notes": ["The formation energy is relative to fcc Sr (ferromagnetic in r²SCAN, unlike the real metal; the moments lower that metal by about 8 meV per Sr atom), tetragonal In, fcc Al and grey Sn.", "No moments survive from a start with parallel spins."]}, "run_times": {"relaxation_and_ground_state": ["The learned potential PET-MAD, first guess at the structure, which DFT may not use (11 atoms): 19 s on 4 vCPUs (AMD EPYC).", "r²SCAN single point, 4 runs (11 atoms): from 14 s (144 k-points, light settings) to 25 s (144 k-points, spin-polarised, light settings) on 4 vCPUs (AMD EPYC), summing to 79 s.", "r²SCAN relaxation (11 atoms, 196 k-points, 4 steps): 10 s on 16 vCPUs (AMD EPYC).", "r²SCAN single point with band energies (11 atoms, 196 k-points, bands at 84 k-points): 12 s on 16 vCPUs (AMD EPYC).", "r²SCAN single point with density of states (11 atoms, 75 k-points, 600-point k-mesh for the density of states): 23 s on 4 vCPUs (AMD EPYC).", "r²SCAN+SOC single point with density of states (11 atoms, 75 k-points, 600-point k-mesh for the density of states): 27 s on 16 vCPUs (AMD EPYC).", "Together these used 21 vCPU-minutes."]}}